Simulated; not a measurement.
{"formula": "CsPr2Ag3Te5", "space_group": "Cmcm", "property": "orbital make-up of the electronic states", "method": {"name": "r²SCAN+rVV10, with Löwdin's projections of the states", "program": "our DFT code", "known_error": "In our tests on 61 crystals, our DFT code and VASP agreed within 0.05 eV on a centre and 1 point on a share nine times in ten, but another choice of orbitals often changes a share by 10 to 60% of itself, and typically moves a centre by 0.1 eV, or by 0.3 for an early metal's d and 0.7 for a metal's p."}, "notes": ["Our DFT code projects the states on free atoms' orbitals, made orthogonal by Löwdin's method, and our own script averages over energy, so counts and shares are approximate.", "A shell's centre is the mean energy of the middle 80% of its filled states, over all its element's atoms, and its marks are the means around their 10% and 90% points. Its count includes its share of the bonds, so a formally empty shell has one too.", "Energies are from the valence-band top, and states are counted down to −12 eV, or −17 for Cs 5p, Pr 5d, Te 5s and Te 5p. A shell may have gaps between its marks, so its centre is a mean and needn't be a level. Weight in a distant band can pull a mark far out, and the centre too.", "The shares of the highest filled and the lowest empty state are means over any states that are degenerate with them. Those within 0.3 eV can differ, since a flatter band nearby can outweigh that state.", "The rest of the states lies in shells that aren't named, such as most elements' outer s, or in no orbital, as between the atoms. Most metals' empty p shells aren't projected on, so their neighbours' counts and shares take in part of that weight.", "The empty d shell of Cs isn't projected on, so the other atoms' shares take in part of that weight.", "The d shell of Pr is wide enough to take in part of the neighbours' states, so its weight in the filled states can be too high.", "These states are calculated without spin–orbit coupling, which would split Cs 5p and Te 5p.", "The remaining notes are on the crystal's structure and ground state.", "Pr is calculated as trivalent, with its 4f electrons held in the core, so their moment and levels are left out. Its PAW file is pslibrary's, regenerated with an added f projector that was set by agreement with VASP.", "r²SCAN+rVV10 puts Cu's and Ag's filled d levels too high, so such a compound's gap is typically 0.6 to 1.1 eV too narrow, and can close.", "With spin–orbit coupling a gap in r²SCAN+rVV10 is usually too narrow, so it needn't be nearer the real one than the gap without.", "The ground state's values with spin–orbit coupling are our DFT code's without it, plus the changes that VASP finds in r²SCAN, since our DFT code can't add it with our PAW files that hold 4f electrons in the core."], "caution": "The crystal's structure or ground state is in some doubt; see the notes after the results.", "values": {"filled_shells": {"Cs 5p": {"electrons_per_atom": 6.0, "centre_eV": -8.6, "lower_mark_eV": -8.7, "upper_mark_eV": -8.5}, "Ag 4d": {"electrons_per_atom": 9.9, "centre_eV": -4.24, "lower_mark_eV": -4.9, "upper_mark_eV": -2.7}, "Pr 5d": {"electrons_per_atom": 2.0, "centre_eV": null, "lower_mark_eV": null, "upper_mark_eV": -1.2}, "Te 5s": {"electrons_per_atom": 1.8, "centre_eV": -10.93, "lower_mark_eV": -11.2, "upper_mark_eV": -8.8}, "Te 5p": {"electrons_per_atom": 4.7, "centre_eV": -2.3, "lower_mark_eV": -4.6, "upper_mark_eV": -0.8}}, "shares_within_0.3_eV_of_the_valence_band_top_percent": {"Te 5p": 81, "Ag 4d": 12, "Pr 5d": 3, "the rest": 3}, "shares_within_0.3_eV_of_the_conduction_band_bottom_percent": {"Pr 5d": 69, "Te 5p": 12, "Ag 4d": 3, "Te 5s": 2, "the rest": 14}, "shares_of_the_highest_filled_state_percent": {"Te 5p": 85, "Ag 4d": 13, "the rest": 2}, "shares_of_the_lowest_empty_state_percent": {"Pr 5d": 64, "Te 5p": 10, "Te 5s": 3, "Ag 4d": 3, "the rest": 20}}, "structure": {"cell": {"a": 4.633, "b": 16.144, "c": 18.944}, "sites": [["Cs", "4c", 0, 0.0584, 0.25], ["Ag", "4c", 0, 0.3395, 0.25], ["Ag", "8f", 0, 0.4144, 0.5269], ["Pr", "8f", 0, 0.1909, 0.5934], ["Te", "4c", 0, 0.7442, 0.25], ["Te", "8f", 0, 0.17, 0.0732], ["Te", "8f", 0, 0.4419, 0.1212]], "relaxed_in": "r²SCAN+rVV10", "starting_structure": "a measured one from the Crystallography Open Database"}, "ground_state": {"method": "r²SCAN+rVV10", "program": "our DFT code", "energy_above_hull_meV_per_atom": 0, "magnetic_order_without_4f_moments": "none"}, "notes_on_the_results": {"notes": ["Part of Pr 5d lies far down, among the s bands, which pull its lower mark down to −8.5 eV, and can pull its centre too, which comes out at −2.75 eV, so neither is given as a value.", "The highest energy at which Cs 5p holds most of the states is −8.49 eV, and the next band begins 3.30 eV above that.", "The remaining notes are on the crystal's structure and ground state.", "The ground state's band edges weren't searched for again with spin–orbit coupling, so its gap with that may be too wide."]}, "run_times": {"this_property": ["Our DFT code, r²SCAN+rVV10 single point with density of states (22 atoms, 108 k-points, 507-point k-mesh for the density of states): 4.3 min on 16 vCPUs (AMD EPYC)."]}}